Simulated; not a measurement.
{"formula": "TiCu8Zn2", "space_group": "C2/m", "property": "Bader charges", "method": {"name": "r²SCAN, with Bader's analysis of the density", "program": "our DFT code", "known_error": "In our tests on over 100 crystals, our DFT code's and VASP's mean charges of an element differed by 0.01 e in the median, and by about 0.3 e at most, in perchlorates, where our DFT code's match a calculation with all the electrons."}, "notes": ["Sites are numbered by element in the order of the structure's list, and are given only where an element's atoms differ by 0.05 e or more.", "A Bader charge is not an oxidation state: in a salt it's usually smaller, and in an alloy it also counts how the atoms share the space.", "Our own script averages the atoms' charges, and gives any maximum of the density on a bond between two like atoms of a non-metal or metalloid to those atoms.", "Electrons between the atoms, as in an electride, count as an atom's unless the density has a maximum there."], "values": {"mean_charges_e": {"Ti": 1.41, "Cu": -0.23, "Zn": 0.2}, "charges_of_unlike_sites_e": {"Cu1": -0.17, "Cu2": -0.18, "Cu3": -0.32, "Cu4": -0.24}, "mean_basin_volumes_Å3": {"Ti": 9.7, "Cu": 12.6, "Zn": 11.9}}, "structure": {"cell": {"a": 13.06, "b": 3.652, "c": 5.877, "beta": 106.19}, "sites": [["Ti", "2a", 0, 0, 0], ["Cu", "4i", 0.0914, 0, 0.4609], ["Cu", "4i", 0.1823, 0, 0.9101], ["Cu", "4i", 0.3629, 0, 0.8099], ["Cu", "4i", 0.4544, 0, 0.2748], ["Zn", "4i", 0.2723, 0, 0.3534]], "relaxed_in": "r²SCAN", "starting_structure": "a calculated one from the Alexandria database"}, "ground_state": {"method": "r²SCAN", "program": "our DFT code", "energy_above_hull_meV_per_atom": 35, "magnetic_order": "none"}, "run_times": {"this_property": ["Our DFT code, r²SCAN single point with Bader charges (11 atoms, 756 k-points): 19 s on 16 vCPUs (AMD EPYC)."]}}